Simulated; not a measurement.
{"formula": "LaGe5", "space_group": "Immm", "property": "electron–phonon coupling and superconductivity", "method": {"name": "Harmonic phonons and their coupling to the electrons by linear response in r²SCAN, without spin–orbit coupling, and then the isotropic Eliashberg equations, with an assumed μ* of 0.13, the conventional value (arXiv:cond-mat/9604124), which we take at the phonons' root mean square energy", "program": "dft", "known_error": "In our tests on 39 superconductors it gave 0.3 to 5.5 times the measured transition temperature, and typically 1.3 times, on 20 its λ was typically 1.5 times the value inferred from experiment, and a few metals that hardly superconduct, or don't, got transitions of up to 12 K."}, "notes": ["The mesh of phonons stands for a supercell 12 Å wide. The electrons' smearing of 0.4 eV, with which the phonons were calculated, can hide a weak charge-density wave. For the sums over the Fermi surface, the phonons and their coupling were interpolated onto a much denser mesh.", "Our own script gets the gap at 0 K, which is Δ and not 2Δ, from the isotropic transition by Mitrović's fit, the coherence length from that gap, and the penetration depth from λ and the plasma energy, as means over directions for a crystal without defects."], "caution": "Some of these results are doubtful; see the notes after them.", "values": {"electron_phonon_coupling_lambda": 1.09, "lambda_by_the_element_that_moves": {"La": 0.17, "Ge": 0.93}, "three_lowest_branches_share_of_lambda_percent": 43, "most_strongly_coupled_share_of_the_zone_that_gives_half_of_lambda_percent": 40, "superconducting_temperature_K": 7.7, "superconducting_temperature_at_other_mu_star_K": {"0.10": 9.2, "0.16": 6.4}, "superconducting_temperature_anisotropic_K": 8.0, "superconducting_temperature_by_mcmillans_formula_K": 7.8, "superconducting_temperature_by_allen_and_dynes_formula_K": 8.4, "superconducting_gap_meV": 1.3, "gap_spread_percent": 40, "london_penetration_depth_nm": 46, "coherence_length_nm": 65, "sommerfeld_coefficient_with_phonon_enhancement_mJ_per_K2_per_mol_of_formula_units": 13, "states_of_both_spins_at_fermi_level_per_eV_per_atom": 0.43, "plasma_energy_eV": 6.2, "root_mean_square_fermi_speed_1e6_m_per_s": 0.85, "coupling_weighted_logarithmic_mean_phonon_energy_meV": 9.7, "coupling_weighted_root_mean_square_phonon_energy_meV": 12, "lambda_times_mean_square_phonon_energy_meV2": 170, "phonon_energy_below_which_half_of_lambda_lies_meV": 9.7, "highest_phonon_energy_meV": 28}, "structure": {"cell": {"a": 3.981, "b": 6.33, "c": 10.085}, "sites": [["La", "2a", 0, 0, 0], ["Ge", "2d", 0.5, 0, 0.5], ["Ge", "8l", 0, 0.1979, 0.3268]], "relaxed_in": "r²SCAN", "starting_structure": "a calculated one from the Materials Project"}, "measured": ["The measured superconducting critical temperature is 7 K, by magnetic susceptibility and resistivity, on a powder (Fukuoka and Yamanaka, Physical Review B, 2003)."], "ground_state": {"method": "r²SCAN", "program": "dft", "energy_above_hull_meV_per_atom": 117, "magnetic_order": "none"}, "notes_on_the_results": {"notes": ["The anisotropic transition temperature is from equations that let the gap vary over the Fermi surface, and follow the density of states away from the Fermi level. At a quarter of that temperature, the middle 90% of the states at the Fermi level have gaps of 1.08 to 1.62 meV, a spread of 40% of their mean.", "With an eighth of the points on the mesh for the Fermi surface, λ comes out within 1%, and the transition within 0.1 K. The full mesh's density of states is within 3% of the converged one. The phonons' own mesh wasn't refined. At q = (0.5, 0, 0.5) and q = (0.5, 0.5, 0) in the reciprocal axes of the cell that is given, where a distortion would double the primitive cell, the phonons are merely interpolated, so an instability there could be missed."]}, "run_times": {"this_property": ["r²SCAN single point, 2 runs (6 atoms): 5 s (72 k-points) and 19 s (675 k-points) on 4 vCPUs.", "r²SCAN relaxation (6 atoms, 300 k-points, 5 steps): 29 s on 4 vCPUs (AMD EPYC).", "r²SCAN relaxation (6 atoms, 675 k-points, 5 steps): 10 s on 16 vCPUs (AMD EPYC).", "r²SCAN DFPT electron–phonon coupling with its ground state, Boltzmann resistivity and Eliashberg equations (6 atoms, 324 k-points, 12-point q-mesh, 6,144-point fine k- and q-mesh): 17 min on 60 vCPUs (Intel Xeon).", "Together these used 17 vCPU-hours."]}}